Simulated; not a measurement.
{"formula": "Rb3Np2ZrSe6", "space_group": "C2/m", "property": "Mössbauer parameters", "of": {"nucleus": "237Np"}, "method": {"name": "r²SCAN+rVV10", "program": "dft", "known_error": "In our tests its isomer shifts missed 6 measured ones by 6 mm/s on average, of a range of 92."}, "notes": ["The parameters are for atoms at rest. They are calculated with harder PAW data than usual. Velocities are for the γ ray of 59.54 keV. The coupling is eQVzz, for the ground level's tabulated quadrupole moment Q of +3886 mb (Stone, IAEA, INDC(NDS)-0833, 2021).", "The isomer shift is against NpAl₂, from the density at the nucleus by a straight line that is fitted to the measured shifts of 6 sites. So few sites, of which only one is in a metal, make the known error itself unsure. The one of Np(VI) was missed by 16 mm/s when it was left out of the fit. We haven't compared this nucleus's calculated couplings with measured ones.", "Spin–orbit coupling is left out, which can move the gradients at and beside Np. In our tests it moved some heavy elements' by next to nothing, and Bi's in Bi₂Se₃ by over half.", "The gradients are those of the magnetic state, whose order, uneven filling of the orbitals or slight distortion can give a site a gradient or an asymmetry that the structure's symmetry forbids.", "The remaining notes are on the crystal's structure and ground state.", "A partly filled 5f shell has several states in r²SCAN, and a calculation can end in one that is up to 0.1 eV per atom above the lowest, with another gap and another ranking of the magnetic orders. In our tests, r²SCAN's volumes for metals with moments on uranium, plutonium or americium ran from 6% too small to 15% too large.", "The ground state's moments on neptunium are the spins alone, without the orbital moments that spin–orbit coupling brings. The real moments on neptunium, and their order, may be quite different, and in many such metals they vanish.", "DFT can miss strong correlation in the 5f bands of neptunium, so the real states at the Fermi level may be quite different.", "r²SCAN+rVV10 can give a metal moments that are too large, or that the real one lacks, and can choose the wrong order."], "caution": "The crystal's structure or ground state is in some doubt; see the notes after the results.", "structure": {"cell": {"a": 7.31, "b": 12.53, "c": 8.269, "beta": 106.65}, "sites": [["Rb", "2a", 0, 0, 0], ["Rb", "4g", 0, 0.3303, 0], ["Np", "4h", 0, 0.1702, 0.5], ["Zr", "2d", 0, 0.5, 0.5], ["Se", "4i", 0.2523, 0, 0.6971], ["Se", "8j", 0.2274, 0.3414, 0.7002]], "relaxed_in": "r²SCAN+rVV10", "starting_structure": "a calculated one from the Alexandria database"}, "values": {"sites": {"Np": {"isomer_shift_mm_per_s": 23, "quadrupole_coupling_mm_per_s": null}}}, "ground_state": {"method": "r²SCAN+rVV10", "program": "dft", "energy_above_hull_meV_per_atom": 30, "magnetic_order": "ferromagnetic", "kind_of_order_is_decided_in_this_method": false}, "notes_on_the_results": {"notes": ["At Np the calculation gives a quadrupole coupling eQVzz of +14.85 mm/s, from Vzz = +7.59 at 62° to its shortest bond (to Se) and η = 0.79, with Vzz in 10²¹ V/m².", "No quadrupole coupling is given as a value, since the f shell may be partly filled, and this calculation can't be relied on for which of its orbitals are filled.", "No hyperfine field is given, since at Np it usually comes mostly from the 5f electrons' orbital moment, which needs spin–orbit coupling.", "The remaining notes are on the crystal's structure and ground state.", "The magnetic order is undecided, since the lowest states are too close to rank with confidence."]}, "run_times": {"this_property": ["r²SCAN+rVV10 single point with electric field gradients, 2 runs (12 atoms, spin-polarised, 800 eV cutoff): 10 min (240 k-points) and 14 min (567 k-points) on 16 vCPUs (Intel Xeon)."]}}